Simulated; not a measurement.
{"formula": "BaHgI4", "space_group": "I4_1/amd", "property": "Bader charges", "method": {"name": "r²SCAN+rVV10, with Bader's analysis of the density", "program": "our DFT code", "known_error": "In our tests on over 100 crystals, our DFT code's and VASP's mean charges of an element differed by 0.01 e in the median, and by about 0.3 e at most, in perchlorates, where our DFT code's match a calculation with all the electrons."}, "notes": ["A Bader charge is not an oxidation state: in a salt it's usually smaller, and in an alloy it also counts how the atoms share the space.", "Our own script averages the atoms' charges, and gives any maximum of the density on a bond between two like atoms of a non-metal or metalloid to those atoms.", "The values leave out spin–orbit coupling.", "The remaining notes are on the crystal's structure and ground state.", "The gap of a halide in r²SCAN+rVV10 is typically 25 to 35% too narrow, by our tests.", "With spin–orbit coupling a gap in r²SCAN+rVV10 is usually too narrow, so it needn't be nearer the real one than the gap without."], "values": {"mean_charges_e": {"Ba": 1.52, "Hg": 0.48, "I": -0.5}, "mean_basin_volumes_Å3": {"Ba": 28.8, "Hg": 27.9, "I": 52.7}}, "structure": {"origin_choice": 2, "cell": {"a": 11.003, "c": 9.768}, "sites": [["Ba", "4a", 0, 0.75, 0.125], ["Hg", "4b", 0, 0.25, 0.375], ["I", "16h", 0, 0.0634, 0.1792]], "relaxed_in": "r²SCAN+rVV10", "starting_structure": "a calculated one from the Alexandria database"}, "ground_state": {"method": "r²SCAN+rVV10", "program": "our DFT code", "energy_above_hull_meV_per_atom": 83, "magnetic_order": "none"}, "notes_on_the_results": {"notes": ["The basins leave out 10% of the cell, where the density is under 0.001 electrons per bohr³."]}, "run_times": {"this_property": ["Our DFT code, r²SCAN+rVV10 single point with Bader charges (12 atoms, 4×4×4 k-mesh): 47 s on 4 vCPUs (Intel Xeon)."]}}